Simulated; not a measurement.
{"formula": "Na5AgI6", "space_group": "C2/m", "property": "orbital make-up of the electronic states", "method": {"name": "r²SCAN+rVV10, with Löwdin's projections of the states", "program": "our DFT code", "known_error": "In our tests on 61 crystals, our DFT code and VASP agreed within 0.05 eV on a centre and 1 point on a share nine times in ten, but another choice of orbitals often changes a share by 10 to 60% of itself, and typically moves a centre by 0.1 eV, or by 0.3 for an early metal's d and 0.7 for a metal's p."}, "notes": ["Our DFT code projects the states on free atoms' orbitals, made orthogonal by Löwdin's method, and our own script averages over energy, so counts and shares are approximate.", "A shell's centre is the mean energy of the middle 80% of its filled states, over all its element's atoms, and its marks are the means around their 10% and 90% points. Its count includes its share of the bonds, so a formally empty shell has one too.", "Energies are from the valence-band top, and states are counted down to −12 eV, or −17 for I 5p. A shell may have gaps between its marks, so its centre is a mean and needn't be a level. Weight in a distant band can pull a mark far out, and the centre too.", "The shares of the highest filled and the lowest empty state are means over any states that are degenerate with them. Those within 0.3 eV can differ, since a flatter band nearby can outweigh that state.", "These states are calculated without spin–orbit coupling, which would split I 5p.", "The remaining notes are on the crystal's structure and ground state.", "r²SCAN+rVV10 puts Cu's and Ag's filled d levels too high, so such a compound's gap is typically 1 to 2 eV too narrow, and can close."], "caution": "Some of these results are doubtful; see the notes after them.", "structure": {"cell": {"a": 7.76, "b": 13.448, "c": 7.758, "beta": 109.44}, "sites": [["Na", "2a", 0, 0, 0], ["Na", "4g", 0, 0.3321, 0], ["Na", "4h", 0, 0.1664, 0.5], ["Ag", "2d", 0, 0.5, 0.5], ["I", "4i", 0.2569, 0, 0.7437], ["I", "8j", 0.2447, 0.3371, 0.7457]], "relaxed_in": "r²SCAN+rVV10", "starting_structure": "a calculated one from the Alexandria database"}, "values": {"filled_shells": {"Ag 4d": {"electrons_per_atom": 10.0, "centre_eV": -2.35, "lower_mark_eV": -3.0, "upper_mark_eV": -0.8}, "I 5p": {"electrons_per_atom": 5.7, "centre_eV": -1.57, "lower_mark_eV": -2.8, "upper_mark_eV": -0.5}}, "shares_within_0.3_eV_of_the_valence_band_top_percent": {"I 5p": 75, "Ag 4d": 24, "the rest": 2}, "shares_within_0.3_eV_of_the_conduction_band_bottom_percent": {"I 5p": 10, "the rest": 90}, "shares_of_the_highest_filled_state_percent": {"I 5p": 77, "Ag 4d": 22, "the rest": 1}, "shares_of_the_lowest_empty_state_percent": {"I 5p": 5, "the rest": 95}}, "ground_state": {"method": "r²SCAN+rVV10", "program": "our DFT code", "energy_above_hull_meV_per_atom": 13, "magnetic_order": "none"}, "notes_on_the_results": {"notes": ["The rest of the states lies in shells that aren't named, such as most elements' outer s, or in no orbital, as between the atoms. At the conduction-band bottom it is so large that the named shells are a poor description. Most metals' empty p shells aren't projected on, so their neighbours' counts and shares take in part of that weight."]}, "run_times": {"this_property": ["Our DFT code, r²SCAN+rVV10 single point with density of states (12 atoms, 4×4×4 k-mesh, 648-point k-mesh for the density of states): 51 s on 16 vCPUs (Intel Xeon)."]}}